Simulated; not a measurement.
{"formula": "Cu2GeTeSe2", "space_group": "Imm2", "property": "band gap", "method": {"name": "HSE06, without phonons or spin–orbit coupling, but for the values that name the coupling", "program": "dft", "known_error": "In our tests on 80 compounds of Cu or Ag, HSE06 missed the measured gap by 0.35 eV on average, and was usually too narrow."}, "notes": ["HSE06's band edges were sought on its k-mesh, at points where the ground state's bands lie at or near their edges, and where its own levels pointed to a narrower gap. So a place that symmetry doesn't fix is usually taken from those bands, and is only rough.", "The change that spin–orbit coupling makes to the gap is from HSE06 made self-consistent with it.", "Coordinates of k are in the reciprocal axes of the conventional cell.", "The remaining notes are on the crystal's structure and ground state.", "r²SCAN puts Cu's and Ag's filled d levels too high, so such a compound's gap is typically 0.6 to 1.1 eV too narrow, and can close."], "structure": {"cell": {"a": 4.067, "b": 11.94, "c": 5.729}, "sites": [["Cu", "4d", 0, 0.324, 0], ["Ge", "2a", 0, 0, 0.061], ["Te", "2b", 0, 0.5, 0.2598], ["Se", "4d", 0, 0.1717, 0.2751]], "relaxed_in": "r²SCAN", "starting_structure": "a calculated one from the Open Quantum Materials Database"}, "values": {"band_gap_eV": 0.46, "gap_type": "indirect", "valence_top_at": "Γ", "conduction_bottom_at": "near k = (0, 1, 0.32)", "least_direct_gap_eV": 0.58, "least_direct_gap_at": "Γ", "band_gap_with_spin_orbit_eV": 0.4, "least_direct_gap_with_spin_orbit_eV": 0.5}, "ground_state": {"method": "r²SCAN", "program": "dft", "energy_above_hull_meV_per_atom": 11, "band_gap_eV": 0.0, "band_gap_with_spin_orbit_eV": 0.0, "magnetic_order": "none"}, "run_times": {"this_property": ["HSE06 single point with band energies, 2 runs (6 atoms, 135 k-points): 87 s (bands at 4 k-points) and 1.7 min (bands at 5 k-points) on 16 vCPUs (AMD EPYC).", "HSE06 single point (6 atoms, 135 k-points): 33 s on 16 vCPUs (AMD EPYC).", "HSE06+SOC single point with band energies, 2 runs (6 atoms, 135 k-points): 7.5 min (bands at 2 k-points) and 7.9 min (bands at 4 k-points) on 16 vCPUs (AMD EPYC).", "Together these used 5.1 vCPU-hours."]}}